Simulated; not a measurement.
{"formula": "RuV3S6", "space_group": "P6_322", "property": "electric field gradients and quadrupole couplings", "method": {"name": "r²SCAN", "program": "dft", "known_error": "In our tests on 74 crystals, none a known magnet or with a U, 83 quadrupole couplings lay typically 10% from the measured ones, but small ones can be far off, and in four salts with nearly degenerate d orbitals Fe's Mössbauer splittings were mostly 1.6 to 3 times too large."}, "notes": ["The gradients are for atoms at rest. Vzz is the tensor's principal value of largest size. A coupling is the size of eQVzz/h, for the isotope's tabulated quadrupole moment Q (Stone, IAEA, INDC(NDS)-0833, 2021). A site's number counts its element's sites in the structure's order.", "The remaining notes are on the crystal's structure and ground state.", "Without a U, r²SCAN can turn an insulating sulfide or selenide with moments into a metal, as r²SCAN did GaV₄S₈ in our tests, though most such metals had no gap in HSE06 either.", "r²SCAN can give a metal moments that are too large, or that the real one lacks, and can choose the wrong order."], "caution": "Some of these results are doubtful; see the notes after them.", "structure": {"cell": {"a": 5.585, "c": 11.707}, "sites": [["Ru", "2c", "1/3", "2/3", 0.25], ["V", "2a", 0, 0, 0], ["V", "4f", "1/3", "2/3", 0.5018], ["S", "12i", 0.0028, 0.3355, 0.3757]], "relaxed_in": "r²SCAN", "starting_structure": "a guess, made by putting other elements into a known structure and scaling its cell"}, "values": {"sites": {"Ru": {"Vzz_1e21_V_per_m2": 4.4, "asymmetry": 0.0, "isotope": "101Ru", "quadrupole_coupling_size_MHz": 48.9, "highest_NQR_line_MHz": 14.7}, "V1": {"Vzz_1e21_V_per_m2": -1.75, "asymmetry": 0.0, "Vzz_axis": "along c", "isotope": "51V", "quadrupole_coupling_size_MHz": 2.21, "highest_NQR_line_MHz": 0.473}, "V2": {"Vzz_1e21_V_per_m2": -2.57, "asymmetry": 0.0, "Vzz_axis": "along c", "isotope": "51V", "quadrupole_coupling_size_MHz": 3.23, "highest_NQR_line_MHz": 0.692}, "S": {"Vzz_1e21_V_per_m2": 4.01, "asymmetry": 0.35, "isotope": "33S", "quadrupole_coupling_size_MHz": 6.72, "highest_NQR_line_MHz": 3.43}}}, "ground_state": {"method": "r²SCAN", "program": "dft", "energy_above_hull_meV_per_atom": 118, "magnetic_order": "antiferromagnetic", "kind_of_order_is_decided_in_this_method": false}, "notes_on_the_results": {"notes": ["By Löwdin's projections, V1's d orbitals hold 3.93 electrons, and dxy + dx²−y² − (dxz + dyz)/2 − dz² is +0.06, with z along the axis of Vzz; V2's d orbitals hold 3.92 electrons, and dxy + dx²−y² − (dxz + dyz)/2 − dz² is −0.02, with z along the axis of Vzz. These counts move charge from anions to cations, so they compare only between sites with like neighbours, and to about 0.03 electron. A positive imbalance makes Vzz more positive, but uneven p orbitals, which aren't counted, often outweigh it.", "At Ru and S, a coarser mesh of k-points may change the gradient by up to a quarter, or by 0.04 × 10²¹ V/m² where it is small.", "The gradients are those of the magnetic state, whose order, uneven filling of the orbitals or slight distortion can give a site a gradient or an asymmetry that the structure's symmetry forbids. Where it makes a site's atoms differ, the largest is given. Vzz runs from −2.57 to −1.63 at V2 and from +3.84 to +4.01 at S. An NQR line leaves out the hyperfine field of that order, which would split it.", "The remaining notes are on the crystal's structure and ground state.", "The magnetic order is undecided, since the lowest states are too close to rank with confidence.", "In its magnetic order, a distortion shifts atoms by up to 0.02 Å, which is averaged out in the structure that is given."]}, "run_times": {"this_property": ["r²SCAN single point with electric field gradients, 2 runs (20 atoms, spin-polarised): 2.4 min (375 k-points) and 5.3 min (864 k-points) on 16 vCPUs (Intel Xeon).", "r²SCAN single point (20 atoms, 500 k-points, spin-polarised): 3.2 min on 16 vCPUs (Intel Xeon).", "Together these used 2.9 vCPU-hours."]}}